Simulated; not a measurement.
{"formula": "K3Tl2NpS6", "space_group": "C2/m", "property": "magnetic ground state among collinear orders", "method": {"name": "r²SCAN+rVV10", "program": "dft", "known_error": "On compounds of Ce, Yb and the actinides in our tests, it told rightly whether a magnet has a net moment or is an antiferromagnet in 29 of 41, and gave moments to 30 of 43 that have no magnetic order."}, "notes": ["The moments are spins alone, and a site's is that within a sphere whose radius is about 0.4 of its atom's shortest bond.", "The values with spin–orbit coupling rest on a further run, with no atom moved and the spins started along c. All the others leave it out. A small change in an actinide's spin doesn't show that the coupling matters little.", "A partly filled 5f shell has several states in r²SCAN, and a calculation can end in one that is up to 0.1 eV per atom above the lowest, with another gap and another ranking of the magnetic orders.", "The moments on neptunium are the spins alone, without the orbital moment, which opposes the spin and is usually as large or larger. The real moments on neptunium, and their order, may be quite different, or they may vanish.", "r²SCAN+rVV10 can give a metal moments that are too large, or that the real one lacks, and can choose the wrong order."], "caution": "Some of these results are doubtful; see the notes after them.", "structure": {"cell": {"a": 7.042, "b": 12.202, "c": 7.639, "beta": 107.76}, "sites": [["K", "2a", 0, 0, 0], ["K", "4g", 0, 0.3268, 0], ["Tl", "4h", 0, 0.1655, 0.5], ["Np", "2d", 0, 0.5, 0.5], ["S", "4i", 0.2508, 0, 0.7102], ["S", "8j", 0.2293, 0.3399, 0.7071]], "relaxed_in": "r²SCAN+rVV10", "starting_structure": "a calculated one from the Alexandria database"}, "values": {"magnetic_order": "antiferromagnetic", "kind_of_order_is_decided_in_this_method": false, "net_moment_μB_per_formula_unit": 0.0, "site_moments_μB": {"Tl": [0.06, -0.06], "Np": [2.96, -2.96]}, "with_spin_orbit": {"sizes_of_spin_moments_μB": {"Np": 2.8}}, "without_it_on_the_same_k_points": {"sizes_of_spin_moments_μB": {"Np": 2.96}}, "list_of_orders": [{"order": "the ground state's order (spins opposed in none of the Np–Np pairs at 7.04 Å and all at 7.64 Å)", "energy_meV_per_magnetic_atom": -0.9}, {"order": "parallel spins", "energy_meV_per_magnetic_atom": 0}, {"order": "spins opposed in 2/3 of the Np–Np pairs at 7.04 Å and all at 7.64 Å", "energy_meV_per_magnetic_atom": 1.5}, {"order": "spins opposed in 2/3 of the Np–Np pairs at 7.04 Å and none at 7.64 Å", "energy_meV_per_magnetic_atom": 1.5}]}, "ground_state": {"method": "r²SCAN+rVV10", "program": "dft", "energy_above_hull_meV_per_atom": 70}, "notes_on_the_results": {"notes": ["By their coarse meshes of k-points, the list's energies can be several meV off.", "The magnetic order is undecided, since the lowest states are too close to rank with confidence. One of them has a net moment of 3.4 μB per formula unit, and the values are for another. Spins are parallel out to 7.04 Å, and opposed in all of the Np–Np pairs at 7.64 Å and in all at 8.67 Å. The spins form alternating (001) layers, 7.3 Å apart. With its spins parallel, the net moment is 3.37 μB per formula unit, which counts the spin outside the spheres too.", "This is the lowest state found from 11 collinear starts. The list's distances and energies, per Np, are from rougher runs with fewer k-points, on the structure relaxed from parallel spins. With the full k-points, and relaxed only where that promised a gain, this state lies 1.3 meV per Np below parallel spins. Relaxing this order promised next to no gain, so its structure is the one to which the parallel start relaxed. The list leaves out the state without moments, which lies at +2079.", "The ground state's Fermi level lies about 0.4 eV above a gap of about 0.4 eV, with 2 electrons between them for every 24 atoms. r²SCAN puts the filled 5f levels of neptunium too high and the empty ones too low, which can close a gap."]}}